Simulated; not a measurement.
{"formula": "YMnCoSi2", "space_group": "I-4m2", "property": "magnetic moments under pressure", "method": {"name": "r²SCAN, from cells of slightly less and more volume with the shape and atoms relaxed, at 0 K", "program": "dft", "known_error": "In our tests of r²SCAN on three strongly magnetic metals, the net moment's fall with pressure was within 12% of the measured one in two of them, but three times too small in YFe₂, and in 29 crystals whose d ln m/d ln V was 1 or more, another meta-GGA found no magnetic order in half, and typically differed by a factor of two in the rest."}, "notes": ["The remaining notes are on the crystal's structure and ground state.", "r²SCAN puts the magnetic metals Cr, Fe and Co too low in energy beside many of their compounds, so one that has been made can seem unstable, most of all where that element is among its competing phases.", "r²SCAN can give a metal moments that are too large, or that the real one lacks, and can choose the wrong order."], "caution": "The crystal's structure or ground state is in some doubt; see the notes after the results.", "structure": {"cell": {"a": 3.889, "c": 10.178}, "sites": [["Y", "2a", 0, 0, 0], ["Mn", "2c", 0, 0.5, 0.25], ["Co", "2d", 0, 0.5, 0.75], ["Si", "4e", 0, 0, 0.3813]], "relaxed_in": "r²SCAN", "starting_structure": "a calculated one from the Open Quantum Materials Database"}, "values": {"log_moment_slope_with_log_volume": 1.15, "hydrostatic_bulk_modulus_GPa": 127}, "ground_state": {"method": "r²SCAN", "program": "dft", "energy_above_hull_meV_per_atom": 22, "magnetic_order": "ferromagnetic", "kind_of_order_is_decided_in_this_method": false}, "notes_on_the_results": {"notes": ["With 2% less and more volume (steps of 0.02 in ln V), and the shape and atoms relaxed, in the same magnetic order, the pressure changes by +2.69 and −2.41 GPa, which is a bulk modulus of 127 GPa. Each 1% of volume changes a by 0.36% and c by 0.27%.", "The integral of the spin density's size, which is 0.87 μB per atom, changes by −1.96% when squeezed and by +2.64% when stretched, so d ln m/d ln V is 1.15. The net moment changes by −0.039 and +0.066 μB per formula unit.", "The remaining notes are on the crystal's structure and ground state.", "The magnetic order is undecided, since the lowest states are too close to rank with confidence."]}, "run_times": {"this_property": ["r²SCAN relaxation in a fixed cell, 5 runs (5 atoms, 1,125 k-points, spin-polarised): from 11 s (2 steps) to 16 s (3 steps) on 16 vCPUs, summing to 68 s."]}}